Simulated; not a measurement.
{"film": "amorphous In–Ga–Zn oxide (In:Ga:Zn = 10:1:1)", "defect": "one added H", "series": "Added H atoms in amorphous In–Ga–Zn oxide (In:Ga:Zn = 10:1:1), from site to site", "method": "Plane-wave PAW DFT in our DFT code, at the one k-point (¼, ¼, ¼) and at the film's own fixed lattice. r²SCAN found the structures, with the middle of a smooth cutoff at 330 eV in the searches and then at 540 eV. HSE06, DD-PBE0 and HISS are single points at those structures, at 510 eV. DD-PBE0 has 1/ε∞ = 0.25 of exact exchange, by the film's calculated ε∞, and HISS is a double range-separated hybrid. An even number of electrons was relaxed without spin, and then tested for a lower magnetic state in r²SCAN, but in the hybrids only at saddles with a narrow gap. \"HSE06, relaxed\" is no single point, but has each structure converged again in HSE06. At each charge DFT relaxed starting structures about the site, and for a full shell that stayed there a learned potential proposed more. The lowest form at the site was taken, which needn't be the lowest in the cell. Where hops were searched, it then settled, step by step, into any lower minimum that it reaches with its electrons kept, either over less than 0.2 eV or, if that minimum is no hop away, by a way no higher than its lowest hop. Values are for the settled form unless they say otherwise. H was searched throughout one sphere, of radius 3.5 Å about an O, so its forms lie at different places. At +1 it's a hydroxyl. At −1 it was searched as H⁻ on metal, and separately as a hydroxyl beside two electrons that metals trap within 4.2 Å of the H, and a level takes the lower of those in each method unless it says otherwise. That second search mostly began by drawing two metals together as the O between them made way. It had no learned potential, hops or settling, so how fast its form arises is unknown, and charge 0 wasn't started from it. A formation energy has the Fermi level at the conduction edge, counts O from ½O₂ and H from ½H₂ at rest, and has Kumagai and Oba's correction for a charge's images. A level (q/q′) is the Fermi level at which those charges tie. Levels are counted from the same method's conduction edge in the perfect cell, with its atoms at rest, so a negative one is in the gap and a positive one in the band. That edge is at Γ, from a 2×2×2 mesh. Electrons that spread over more than a quarter of the atoms are the band's, and give no value. Atoms' shares and charges, lengths and harmonic wavenumbers are r²SCAN's. A free energy adds the ideal gas and three modes for each atom that comes or goes, and no other change in the film's vibrations or edges. To see whether the glass itself had relaxed, each full shell's form was undone, with any missing O put back in the best of up to 25 holes. A form one hop away wasn't, and may include such a gain. It's the end of one of the lowest few hops, and others may end lower. In, Ga and Zn count as bonded to O within 2.65, 2.35 and 2.5 Å, and to H within 2.45, 2.2 and 2.25. A bond to O is broken or made if it passes that by 0.15 Å on both sides. Coordinates are in Å from the O, the vacant site, the H or the middle of two H.", "film's_making": "The film is modelled by 7 cubic, periodic and stoichiometric cells of 177 atoms, with no surface and no hydrogen of their own. A learned potential cooled each from a melt, at 30 K/ps from 1,900 to 700 K, at no pressure. Most compositions were cooled more slowly, but those like this one then tend to crystallise. 1 more of this film's cells was dropped for beginning to crystallise. r²SCAN relaxed the cells to zero pressure, though a cube keeps a shear stress of about 1 GPa, and aged them: it put a vacancy (neutral, and +2) or a proton at each O, or a hydride beside each metal atom, relaxed, undid that and relaxed again, and kept any form that was over 0.04 eV lower with no O–O or metal–metal bond. A wider search can still find lower ones. A sputtered or ALD film isn't made so, and its structure may differ.", "known_errors": "At 34 sites r²SCAN's search was repeated with twice the effort and another seed. Of their 60 forms, 49 kept their energy within 0.05 eV. Seven came out lower, by up to 0.4 eV (about 30% of r²SCAN's gap), and four higher, by up to 0.75. Forms in five compositions were relaxed again in cells eight times as large, in r²SCAN at the lower cutoff and with no new search. Some bare vacancies then gave their electrons to the band, and fell by 0.4 to 1.5 eV (30% of r²SCAN's gap or more), so the small cell can hold forms that a film wouldn't. They were all three neutral ones whose filled level lay within 0.3 eV of the conduction edge, three of 13 from there to 0.7, and seven of nine at +1 within 0.6, but none of 13 deeper forms. With electrons kept at the defect, 39 levels moved by 0.05 eV (root mean square; 4% of that gap), and 81 formation energies by 0.06, but 20 others, in which more than five atoms move over 0.5 Å, by 0.18 (15%). At the same structures, 16 r²SCAN levels differed in VASP by 0.04 eV, and 40 formation energies by 0.07 (root mean squares; 3 and 5% of the gap). From each method's conduction edge, 29 levels lay on average 0.57 eV higher in r²SCAN than in the RPA with G₀W₀'s edge, and 0.40 higher in HSE06 (19 and 14% of G₀W₀'s gap). DD-PBE0's and HISS's differed from the RPA's by 2 and 5% of it (root mean squares), though their gaps are 17% wider. Those tests were made before the hydroxyl was searched at −1. With about twice the starts its energy stayed within 0.05 eV at 17 of 24 sites, fell at six, by up to 0.3 eV (about 25% of r²SCAN's gap), and rose at one, by 0.4. A site then also starts from the whole cell's other minima, which lowered about one in eight, by a median of 0.3 eV and up to 1.2. Others may be missed by as much. In cells eight times as large, 20 forms with two electrons trapped beside one H were relaxed again too. Five of the nine whose filled level lay over r²SCAN's conduction edge or within 0.3 eV of it gave them to the band, but none of 11 deeper ones. With their electrons kept, their levels moved by 0.05 eV (root mean square; 3% of r²SCAN's gap). With the hydroxyl, 13 r²SCAN levels differed in VASP by 0.02 eV (2% of the gap), and 11 lay on average 0.57 eV over the RPA's, HSE06's 0.36 over, DD-PBE0's 0.04 under and HISS's 0.06 over (19, 12, 1 and 2% of G₀W₀'s gap). The correction for images puts its whole charge at the H, which by a model of two point charges lowers its level by about 0.02 eV.", "lab_check": "We found no measured thermodynamic level or formation energy of this defect in an amorphous film, so those and their trends with composition are unchecked. r²SCAN and HSE06 make H a shallow donor in crystalline ZnO, In₂O₃ and β-Ga₂O₃, as H or muonium is observed to be, while DD-PBE0 and HISS put its (+1/−1) level 0.3 eV under β-Ga₂O₃'s conduction edge. In dense amorphous InGaZnO₄ each method makes the lowest H⁺ stabler than the lowest H⁻ up to the conduction edge, in all eight cells, and in HSE06 no neutral atom was stable at any of 58 sites, as measured carriers and muons imply. A hydroxyl beside two trapped electrons, which was searched after that check, is stabler than the cell's lowest H⁺ at the edge in one of them in DD-PBE0 and HISS, and in none in r²SCAN or HSE06. With no bar set, H⁻'s filled level there (at the 50 or so sites where it stood out from the valence band) was on average 27% shallower in HSE06 than a measured state that grows with H but may be OH's, and 3 to 6% deeper in HISS and DD-PBE0. Five of hydrogen's harmonic wavenumbers in crystalline ZnO and In₂O₃ were 5.3% from measured ones in r²SCAN (root mean square, with the stretches' anharmonicity taken out), which just misses our bar of 5%. HSE06's gap of amorphous InGaZnO₄ is 21% under measured ones, and DD-PBE0's and HISS's are 8 to 9% over.", "cell": {"atoms": "In60 Ga6 Zn6 O105", "side_Å": 13.36, "film's_density_g/cm³": 6.57}, "site": "cell 4, site 123, an O that was chosen at random, apart from its cell's others", "cell's_gap_eV": {"r²SCAN": 1.03, "HSE06": 2.08, "DD-PBE0": 2.76, "HISS": 2.98, "HSE06, relaxed": 2.14}, "calculated_static_permittivity_in_the_correction": 14.6, "charges": [{"charge": "+1", "starting_structures": "56, of which 13 went to another place or bonding", "hydrogen_is": "a hydroxyl", "hydrogen": [{"nearest_O_Å": 1.002, "next_O_Å": 1.64, "between_those_O_Å": 2.63, "nearest_O's_metals": "In at 2.12 Å (6 O), In at 2.27 Å (5 O), In at 2.31 Å (6 O)", "Bader_charge_e": 0.63}], "from_the_chosen_site_Å": 2.62, "film's_change": {"furthest_move": "O by 0.31 Å"}, "atoms_within_3.5_Å_xyz": "H 0.00 0.00 0.00; O 0.26 0.31 0.92; O -0.24 -0.75 -1.43; O -1.77 1.86 -0.45; In -0.70 2.10 1.51; In 2.52 0.40 1.02; In -1.15 -2.49 -0.56; In -1.08 0.80 -2.50; O 2.53 -1.35 -0.18; In -0.11 -1.23 2.61; O 0.06 -2.75 1.13; In 1.74 -1.15 -2.18; O -2.96 -1.37 -0.07; O 2.38 2.47 0.66", "H's_wavenumbers_cm⁻¹": [2980, 1101, 1061], "formation_energy_eV": {"r²SCAN": -1.64, "HSE06": -1.51, "DD-PBE0": -1.21, "HISS": -1.19, "HSE06, relaxed": -1.47}, "of_which_the_images'_correction_in_r²SCAN_eV": 0.11, "to_add_for_a_free_energy_eV": {"for its H, against 0.05 bar of H₂": {"100 °C": 0.44}}}, {"charge": "0", "searched_without": "any start from the hydroxyl beside trapped electrons, which with one electron may be a form too, and the lowest", "starting_structures": "2, of which 1 trapped their charge elsewhere in the film and 1 gave electrons to the conduction band", "no_form": "r²SCAN found none here, and the hybrids weren't tried."}, {"charge": "−1", "searched_as": "H⁻ on metal", "starting_structures": "44, of which 7 went to another place or bonding and 11 gave electrons to the conduction band", "hydrogen_is": "H on metal", "hydrogen": [{"nearest_O_Å": 2.258, "its_metals": "In at 1.73 Å (4 O), In at 2.20 Å (5 O)", "Bader_charge_e": -0.39}], "from_the_chosen_site_Å": 2.57, "film's_change": {"furthest_move": "O by 1.51 Å", "move_over_0.5_Å": "2 O", "bonds_broken": "3 In–O", "bonds_made": "2 In–O"}, "atoms_within_3.5_Å_xyz": "H 0.00 0.00 0.00; In -0.91 -1.46 0.17; In -0.56 1.71 -1.27; O 1.27 1.86 -0.10; Zn 2.09 0.24 -0.97; O 0.72 0.58 -2.43; O -1.79 -0.43 2.13; O -2.29 2.00 -0.07; O 2.58 -1.56 -0.42; O -1.22 -2.04 -1.92; O -3.02 -1.24 -0.05; O -0.32 1.72 2.82; O -0.16 -3.27 0.70; Zn -3.18 0.42 -1.08; In 1.62 2.26 2.06; In -2.38 1.60 2.01", "H's_wavenumbers_cm⁻¹": [1830, 629, 464], "formation_energy_eV": {"r²SCAN": 1.52, "HSE06": 1.34, "DD-PBE0": 1.03, "HISS": 0.87, "HSE06, relaxed": 1.26}, "of_which_the_images'_correction_in_r²SCAN_eV": 0.06, "to_add_for_a_free_energy_eV": {"for its H, against 0.05 bar of H₂": {"100 °C": 0.29}}}, {"charge": "−1", "searched_as": "a hydroxyl beside two trapped electrons", "starting_structures": "97, of which 80 gave electrons to the conduction band, 5 went to another place or bonding and 3 trapped their charge elsewhere in the film", "hydrogen_is": "a hydroxyl", "hydrogen": [{"nearest_O_Å": 0.971, "next_O_Å": 2.51, "between_those_O_Å": 3.34, "nearest_O's_metals": "In at 2.17 Å (5 O), In at 2.20 Å (6 O), In at 2.31 Å (6 O)", "Bader_charge_e": 0.57}], "trapped_electrons": {"of_the_highest_filled_level": "In with 5 O has 16% (and gains 0.53 e), In with 4 O has 13% (and gains 0.40 e)", "closest_of_those_metals": "In–In at 2.77 Å, against 3.00 in the perfect film"}, "from_the_chosen_site_Å": 0.7, "film's_change": {"furthest_move": "O by 1.42 Å", "move_over_0.5_Å": "2 O and 1 In", "bonds_broken": "3 In–O", "bonds_made": "2 In–O"}, "atoms_within_3.5_Å_xyz": "H 0.00 0.00 0.00; O -0.75 0.03 0.62; O 1.88 1.35 -0.97; In -1.35 2.11 0.45; O -1.60 -0.93 -1.75; In 0.51 0.14 2.54; O 0.59 2.11 1.47; In -2.37 -1.40 0.19; O 1.43 -1.56 1.84; In 0.44 -1.63 -2.25; O 0.98 -2.83 -0.73; O -1.22 2.39 -1.63; Zn -2.01 0.80 -2.67; O 1.38 -0.02 -3.16; In 0.67 2.08 -2.70", "H's_wavenumbers_cm⁻¹": [3645, 839, 774], "trapped_electrons'_Kohn–Sham_level_eV": {"r²SCAN": 0.24, "HSE06": -0.13, "DD-PBE0": -0.74, "HISS": -0.49, "HSE06, relaxed": -0.49}, "formation_energy_eV": {"r²SCAN": 1.56, "HSE06": 1.47, "DD-PBE0": 1.18, "HISS": 1.32, "HSE06, relaxed": 1.39}, "of_which_the_images'_correction_in_r²SCAN_eV": 0.05, "to_add_for_a_free_energy_eV": {"for its H, against 0.05 bar of H₂": {"100 °C": 0.44}}, "relaxed_at_+1,_in_r²SCAN_at_the_lower_cutoff": {"over_the_form_given_at_+1_eV": 0.9, "film's_furthest_atom_from_its_first_place_Å": 0.99}}], "level_(+1/−1)_from_the_conduction_edge_eV": {"r²SCAN": 1.58, "HSE06": 1.43, "DD-PBE0": 1.12, "HISS": 1.03, "HSE06, relaxed": 1.37}, "that_level_with_each_form_at_−1_eV": {"searched as H⁻ on metal": {"r²SCAN": 1.58, "HSE06": 1.43, "DD-PBE0": 1.12, "HISS": 1.03, "HSE06, relaxed": 1.37}, "searched as a hydroxyl beside two trapped electrons": {"r²SCAN": 1.6, "HSE06": 1.49, "DD-PBE0": 1.2, "HISS": 1.25, "HSE06, relaxed": 1.43}}, "stable_charge_at_the_conduction_edge,_before_any_hop": {"r²SCAN": "+1", "HSE06": "+1", "DD-PBE0": "+1", "HISS": "+1", "HSE06, relaxed": "+1"}, "those_methods_agree_on_it": true, "notes": ["In the first form at −1, the film doesn't go back once the defect is undone, but in r²SCAN stays 1.42 eV over where it began.", "In the second form at −1, in r²SCAN and HSE06, the highest filled level lies over the conduction edge or within 0.3 eV of it, so in a larger cell the band may take its electrons.", "In the second form at −1, a start whose charge was trapped further off, and so doesn't count as this defect's, lay 0.8 eV lower in the search."], "note_on_the_runs": "A run of rough relaxations has up to four, with the time of all and the steps of the longest.", "run_times": ["rough r²SCAN relaxations of a search, in our DFT code, 32 runs (177 to 178 atoms): 53 to 806 s each on 8 vCPUs (AMD EPYC).", "relaxations with a learned potential, and not DFT, 2 runs (178 atoms): 8 to 11 s each on one shared H100.", "r²SCAN relaxation and single point, in our DFT code, 4 runs (177 to 178 atoms): 180 to 629 s each on 8 vCPUs (AMD EPYC, Intel Xeon).", "single points in HSE06, DD-PBE0, HISS, with the search for lower states, in our DFT code, 3 runs (177 to 178 atoms): 39 to 42 s each on one H200.", "HSE06 relaxation and single point, in our DFT code, 3 runs (177 to 178 atoms): 22 to 24 s each on one H200.", "r²SCAN force constants by finite differences, in our DFT code, 3 runs (178 atoms): 298 to 845 s each on 8 vCPUs (AMD EPYC, AMD EPYC 9755).", "the molecule H₂ in each method, in our DFT code (2 atoms): 65 s on one H200.", "rough r²SCAN relaxations of a search, in our DFT code, 27 runs (177 to 178 atoms): 132 to 2,797 s each on 4 vCPUs (AMD EPYC, Intel Xeon).", "single points in HSE06, DD-PBE0, HISS, with the search for lower states, in our DFT code (178 atoms): 42 s on one H100.", "HSE06 relaxation and single point, in our DFT code (178 atoms): 29 s on one H100.", "rough r²SCAN relaxations of a search, in our DFT code (177 atoms): 9 s on one H200.", "r²SCAN relaxation and single point, in our DFT code (177 atoms): 12 s on one H200.", "single points in r²SCAN, HSE06, DD-PBE0, HISS, with the search for lower states, in our DFT code (177 atoms): 141 s on one H200.", "single points in HSE06, with the search for lower states, in our DFT code (177 atoms): 43 s on one H200."]}